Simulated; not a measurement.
{"formula": "CrGeSbO6", "space_group": "P4_2nm", "property": "electric field gradients and quadrupole couplings", "method": {"name": "r²SCAN+U (U = 1 eV on Cr)", "program": "dft", "known_error": "In our tests on 74 crystals, none a known magnet or with a U, 83 quadrupole couplings lay typically 10% from the measured ones, but small ones can be far off, and in four salts with nearly degenerate d orbitals Fe's Mössbauer splittings were mostly 1.6 to 3 times too large."}, "notes": ["The gradients are for atoms at rest. Vzz is the tensor's principal value of largest size. A coupling is the size of eQVzz/h, for the isotope's tabulated quadrupole moment Q (Stone, IAEA, INDC(NDS)-0833, 2021). A site's number counts its element's sites in the structure's order.", "Spin–orbit coupling is left out, which can move the gradients at and beside Sb. In our tests it moved some heavy elements' by next to nothing, and Bi's in Bi₂Se₃ by over half.", "The gradients are those of the magnetic state, whose order, uneven filling of the orbitals or slight distortion can give a site a gradient or an asymmetry that the structure's symmetry forbids. Where it makes a site's atoms differ, the largest is given. An NQR line leaves out the hyperfine field of that order, which would split it.", "The remaining notes are on the crystal's structure and ground state.", "In our tests on oxides, the gap in r²SCAN with a U missed measured ones by 0.5 eV on average, and was about as often too wide as too narrow.", "r²SCAN+U can choose the wrong magnetic order, or give one to a crystal that really has none."], "values": {"sites": {"Cr": {"Vzz_1e21_V_per_m2": 1.28, "asymmetry": 0.2, "isotope": "53Cr", "quadrupole_coupling_size_MHz": 4.65, "highest_NQR_line_MHz": 2.34}, "Ge": {"Vzz_1e21_V_per_m2": -2.63, "asymmetry": 0.19, "isotope": "73Ge", "quadrupole_coupling_size_MHz": 12.5, "highest_NQR_line_MHz": 2.07}, "Sb": {"Vzz_1e21_V_per_m2": -5.12, "asymmetry": 0.12, "Vzz_axis": "along c", "isotope": "121Sb", "quadrupole_coupling_size_MHz": 67.2, "highest_NQR_line_MHz": 20.1}, "O1": {"Vzz_1e21_V_per_m2": -11.2, "asymmetry": 0.65, "isotope": "17O", "quadrupole_coupling_size_MHz": 6.91, "highest_NQR_line_MHz": 1.94}, "O2": {"Vzz_1e21_V_per_m2": -11.7, "asymmetry": 0.4, "isotope": "17O", "quadrupole_coupling_size_MHz": 7.27, "highest_NQR_line_MHz": 2.12}, "O3": {"Vzz_1e21_V_per_m2": -12.1, "asymmetry": 0.61, "isotope": "17O", "quadrupole_coupling_size_MHz": 7.47, "highest_NQR_line_MHz": 2.11}}}, "structure": {"cell": {"a": 4.536, "c": 8.993}, "sites": [["Cr", "2a", 0, 0, 0], ["Ge", "2a", 0, 0, 0.3327], ["Sb", "2a", 0, 0, 0.6668], ["O", "4c", 0.19, 0.19, 0.1725], ["O", "4c", 0.1914, 0.1914, 0.494], ["O", "4c", 0.2018, 0.2018, 0.8328]], "relaxed_in": "r²SCAN+U (U = 1 eV on Cr)", "starting_structure": "a calculated one from the Materials Project"}, "ground_state": {"method": "r²SCAN+U", "program": "dft", "energy_above_hull_meV_per_atom": 0, "magnetic_order": "antiferromagnetic"}, "notes_on_the_results": {"notes": ["By Löwdin's projections, Sb's p orbital along the axis of Vzz holds 0.57 electrons, and the two across it 0.58 each on average. These counts move charge from anions to cations, so they compare only between sites with like neighbours, and to about 0.03 electron. In our tests an imbalance of under 0.2 electron followed the gradient poorly."]}, "run_times": {"this_property": ["r²SCAN+U single point with electric field gradients (36 atoms, 96 k-points, spin-polarised): 46 s on 16 vCPUs (AMD EPYC).", "r²SCAN+U single point (36 atoms, 96 k-points, spin-polarised): 75 s on 16 vCPUs (AMD EPYC).", "Together these used 32 vCPU-minutes."]}}